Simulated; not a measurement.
{"formula": "C", "crystal": "diamond", "space_group": "Fd-3m", "property": "how much a point defect lowers the lattice thermal conductivity", "of": {"defect": "Zn on C's site", "site": "8a (0.125, 0.125, 0.125)", "charge": 0, "unpaired_electrons": 2, "guest's_distance_from_that_site_in_r²SCAN_Å": 0.05, "masses_amu": {"Zn": 65.4, "C": 12.0}, "1e20_per_cm3_as_percent_of_the_atoms": 0.056}, "series": ["Defects on C's site in diamond, at a charge of 0, as scatterers of heat", "Zn on C's site in diamond, at each charge, as a scatterer of heat", "Zn on C's site in different crystals, at a charge of 0, as a scatterer of heat"], "method": {"programs": "VASP 6.6.1 for the forces, phono3py 4.13 for three-phonon scattering and the Boltzmann equation, FourPhonon 1.3 for four-phonon scattering, and our own scripts for the sum over the three lowest branches, isotope scattering (by Tamura's formula), relaxations, force constants and T-matrix", "steps": ["The defect's spin and starting structure were taken from a separate search of ours in VASP, among several structures. By that search's energies in r²SCAN, set against HSE06's band edges, this is its stable charge for Fermi levels from 1.15 to 2.11 eV above the valence-band top, in a gap of 5.3 eV.", "It was relaxed in r²SCAN in supercells of 64 and 216 sites, and from r²SCAN's structure in HSE06 and in PBEsol in 64, each at that method's own lattice constants, with its spin held. Its distances and stretching constants are given for the large supercell in r²SCAN, and for the small one in the other two. ", "In each of those, force constants were calculated for the guest and its first neighbours, and for any far-moved or spin-bearing atoms and their neighbours, by moves of ±0.02 Å, with symmetry used for equivalent atoms. In r²SCAN's small supercell that was done for the nearest 17 atoms, out to about the second neighbours, and every method takes the outer ones' part from there. HSE06 and PBEsol take the change from the small supercell to the large one from r²SCAN. Further out, to about 7 Å, the change in the force constants comes from the defect's strain and the pure crystal's third-order constants.", "Each phonon's rate of scattering is the T-matrix's, which holds to all orders for one defect in an endless crystal (after Mingo and others, 2010). It's averaged over the defect's orientations, multiplied by the concentration, and added to the phonon's other rates. A rate that is given for a frequency is a weighted mean over the phonons within about 12% of it, each scaled to it as the fourth power (or within about 20% and as the square, for the pure crystal's). So near a sharp resonance it can be far from the rate at that very frequency. Mass and bonds interfere, so their separate parts don't add up to the whole. A resonance here is a frequency at which one scattering channel's phase shift rises through an odd multiple of π/2, where that channel scatters as strongly as it can. It may be sharp or very broad, and is counted only if the shift goes on by at least 0.1π before it falls back. The shifts are found with the crystal's spectrum smoothed over about 0.2% of its highest frequency, so a resonance that needs a sharper feature of that spectrum, such as a flat band's edge, isn't counted. In 200 tests on coarser grids of frequencies and wavevectors, 96% gave the same result within 3%. In the others the lowest resonance moved by up to 60%, or was found on only one grid.", "The pure crystal was relaxed in each method, at 0 K and with no thermal expansion. HSE06's was relaxed in r²SCAN with the hybrid's change in the forces and stress added, as found in a supercell of 64 atoms.", "Its harmonic force constants come from moving each atom by ±0.02 Å, in r²SCAN in a supercell of 216 atoms. HSE06's and PBEsol's are those, plus the method's own difference from r²SCAN in 64 atoms. Each supercell has one k-point, away from Γ, and a cutoff of 420 eV.", "Its third- and fourth-order constants were fitted to the forces in small, randomly shaken supercells, in r²SCAN and in PBEsol. HSE06 has no fit of its own. It takes r²SCAN's, with the third order multiplied by 1.06, the ratio of the two methods' cubic forces in one shaken supercell.", "The conductivity is the lattice's alone, with three-phonon, four-phonon and natural isotope scattering, and is a mean over directions unless one is named. Relaxation times were summed over a mesh of 29,791 wavevectors, except in the three lowest branches, which our own script summed over 6,000 distinct ones that crowd towards Γ. There the three- and four-phonon rates are interpolated, with the three-phonon ones near Γ calculated on meshes two and four times as fine. For longer waves than were calculated, both are taken to fall as the square of the frequency. What the full solution of the Boltzmann equation adds to the relaxation times' result was taken from a mesh of 9,261 wavevectors, and the tunnelling between branches was added."], "known_error": "This method missed our pass mark against measurements at 300 K. For 11 impurities that give few free carriers, r²SCAN's added thermal resistivity is typically off by a factor of 1.6, either way, where the mark was 1.5. The worst three are off by 2.5 to 3, and the conductivity itself typically by 22%. Of 21 pairs of their samples that differ clearly, 15 are in the right order. A twelfth impurity gave no result. The change in the force constants is cut off beyond the nearest atoms, in every method alike. Against r²SCAN's own forces for a frozen sound wave, on ten dopants, that put the bonds' part of the scattering off by about 10% in the middle of the acoustic band, and by a typical factor of 1.5 (2.7 at worst) at the lowest frequencies tested, either way. Against published calculations of 12 defects, r²SCAN's added resistivity is within 40% for nine. For three shallow dopants it's about two to four times smaller than theirs, which we haven't explained."}, "results": {"r²SCAN": {"mean_conductivity_at_300_K_W_per_m_K": {"pure": 2250, "1e17 per cm³": 2190, "1e18 per cm³": 1910, "1e19 per cm³": 1110, "1e20 per cm³": 315, "1e21 per cm³": 66.1}, "defects_per_cm3_that_lower_it_by": {"a tenth": 5.5e+17, "half": 9.7e+18}, "with_1e20_defects_per_cm3": {"fall_at_300_K_percent": 86, "added_thermal_resistivity_at_300_K_m_K_per_kW": 2.7, "conductivity_at_300_K_with_part_of_the_scattering_W_per_m_K": {"the change of mass alone": 589, "the change of the bonds alone": 326}, "other_conductivities_W_per_m_K": {"at 200 K": {"pure": 4770, "with_defects": 334}, "at 400 K": {"pure": 1540, "with_defects": 333}, "at 600 K": {"pure": 964, "with_defects": 331}, "with boundaries that limit free paths to 20 nm, at 300 K": {"pure": 77.9, "with_defects": 58.6}, "with boundaries that limit free paths to 100 nm, at 300 K": {"pure": 314, "with_defects": 141}, "with boundaries that limit free paths to 1000 nm, at 300 K": {"pure": 1220, "with_defects": 222}}, "below_which_half_of_the_heat_is_carried_by_relaxation_times_at_300_K": {"frequency_THz": {"pure": 14}, "free_path_nm": {"pure": 500}}, "mean_scattering_rates_of_phonons_at_300_K_per_ns": {"4 THz": {"by_the_defects": 510, "by_their_mass_alone": 1.1, "by_their_bonds_alone": 42, "in_the_pure_crystal": 4.3}, "6 THz": {"by_the_defects": 100, "by_their_mass_alone": 9.1, "by_their_bonds_alone": 990, "in_the_pure_crystal": 8.7}, "8 THz": {"by_the_defects": 330, "by_their_mass_alone": 71, "by_their_bonds_alone": 390, "in_the_pure_crystal": 13}, "12 THz": {"by_the_defects": 300, "by_their_mass_alone": 300, "by_their_bonds_alone": 150, "in_the_pure_crystal": 19}, "16 THz": {"by_the_defects": 160, "by_their_mass_alone": 80, "by_their_bonds_alone": 220, "in_the_pure_crystal": 21}, "24 THz": {"by_the_defects": 130, "by_their_mass_alone": 75, "by_their_bonds_alone": 120, "in_the_pure_crystal": 40}}}, "the_guest's_neighbours": [{"to": "1 C", "distance_Å": 1.76, "stretching_constant_eV_per_Å2": 26.9}, {"to": "3 C", "distance_Å": 1.82, "stretching_constant_eV_per_Å2": 14.7}], "C's_neighbours_in_the_pure_crystal": [{"to": "4 C", "distance_Å": 1.54, "stretching_constant_eV_per_Å2": 13.8}], "principal_stiffnesses_against_moving_that_atom_alone_eV_per_Å2": {"Zn": [23.6, 23.6, 41.9], "C in the pure crystal": [46.2, 46.2, 46.2]}}, "HSE06": {"mean_conductivity_at_300_K_W_per_m_K": {"pure": 2510, "1e17 per cm³": 2440, "1e18 per cm³": 2120, "1e19 per cm³": 1220, "1e20 per cm³": 354, "1e21 per cm³": 79.5}, "defects_per_cm3_that_lower_it_by": {"a tenth": 5.2e+17, "half": 9.2e+18}, "with_1e20_defects_per_cm3": {"fall_at_300_K_percent": 86, "added_thermal_resistivity_at_300_K_m_K_per_kW": 2.4, "conductivity_at_300_K_with_part_of_the_scattering_W_per_m_K": {"the change of mass alone": 647, "the change of the bonds alone": 367}, "other_conductivities_W_per_m_K": {"at 200 K": {"pure": 5440, "with_defects": 409}, "at 400 K": {"pure": 1700, "with_defects": 367}, "at 600 K": {"pure": 1060, "with_defects": 365}, "with boundaries that limit free paths to 20 nm, at 300 K": {"pure": 79.3, "with_defects": 60.1}, "with boundaries that limit free paths to 100 nm, at 300 K": {"pure": 323, "with_defects": 146}, "with boundaries that limit free paths to 1000 nm, at 300 K": {"pure": 1300, "with_defects": 235}}, "below_which_half_of_the_heat_is_carried_by_relaxation_times_at_300_K": {"frequency_THz": {"pure": 14}, "free_path_nm": {"pure": 580}}, "mean_scattering_rates_of_phonons_at_300_K_per_ns": {"4 THz": {"by_the_defects": 93, "by_their_mass_alone": 1.0, "by_their_bonds_alone": 19, "in_the_pure_crystal": 3.3}, "6 THz": {"by_the_defects": 150, "by_their_mass_alone": 8.4, "by_their_bonds_alone": 360, "in_the_pure_crystal": 6.9}, "8 THz": {"by_the_defects": 330, "by_their_mass_alone": 62, "by_their_bonds_alone": 630, "in_the_pure_crystal": 11}, "12 THz": {"by_the_defects": 310, "by_their_mass_alone": 320, "by_their_bonds_alone": 180, "in_the_pure_crystal": 17}, "16 THz": {"by_the_defects": 160, "by_their_mass_alone": 83, "by_their_bonds_alone": 230, "in_the_pure_crystal": 19}, "24 THz": {"by_the_defects": 130, "by_their_mass_alone": 74, "by_their_bonds_alone": 130, "in_the_pure_crystal": 38}}}, "the_guest's_neighbours": [{"to": "1 C", "distance_Å": 1.76, "stretching_constant_eV_per_Å2": 28.0}, {"to": "3 C", "distance_Å": 1.81, "stretching_constant_eV_per_Å2": 17.8}], "C's_neighbours_in_the_pure_crystal": [{"to": "4 C", "distance_Å": 1.53, "stretching_constant_eV_per_Å2": 15.6}], "principal_stiffnesses_against_moving_that_atom_alone_eV_per_Å2": {"Zn": [23.4, 23.4, 42.4], "C in the pure crystal": [48.9, 48.9, 48.9]}}, "PBEsol": {"mean_conductivity_at_300_K_W_per_m_K": {"pure": 2220, "1e17 per cm³": 2160, "1e18 per cm³": 1890, "1e19 per cm³": 1090, "1e20 per cm³": 296, "1e21 per cm³": 53.3}, "defects_per_cm3_that_lower_it_by": {"a tenth": 5.5e+17, "half": 9.6e+18}, "with_1e20_defects_per_cm3": {"fall_at_300_K_percent": 87, "added_thermal_resistivity_at_300_K_m_K_per_kW": 2.9, "conductivity_at_300_K_with_part_of_the_scattering_W_per_m_K": {"the change of mass alone": 593, "the change of the bonds alone": 312}, "other_conductivities_W_per_m_K": {"at 200 K": {"pure": 4770, "with_defects": 266}, "at 400 K": {"pure": 1510, "with_defects": 326}, "at 600 K": {"pure": 934, "with_defects": 327}, "with boundaries that limit free paths to 20 nm, at 300 K": {"pure": 79.5, "with_defects": 60.2}, "with boundaries that limit free paths to 100 nm, at 300 K": {"pure": 319, "with_defects": 145}, "with boundaries that limit free paths to 1000 nm, at 300 K": {"pure": 1210, "with_defects": 227}}, "below_which_half_of_the_heat_is_carried_by_relaxation_times_at_300_K": {"frequency_THz": {"pure": 14}, "free_path_nm": {"pure": 490}}, "mean_scattering_rates_of_phonons_at_300_K_per_ns": {"4 THz": {"by_the_defects": 620, "by_their_mass_alone": 1.2, "by_their_bonds_alone": 420, "in_the_pure_crystal": 4.1}, "6 THz": {"by_the_defects": 66, "by_their_mass_alone": 10, "by_their_bonds_alone": 530, "in_the_pure_crystal": 8.2}, "8 THz": {"by_the_defects": 360, "by_their_mass_alone": 83, "by_their_bonds_alone": 180, "in_the_pure_crystal": 13}, "12 THz": {"by_the_defects": 270, "by_their_mass_alone": 250, "by_their_bonds_alone": 130, "in_the_pure_crystal": 19}, "16 THz": {"by_the_defects": 160, "by_their_mass_alone": 75, "by_their_bonds_alone": 200, "in_the_pure_crystal": 22}, "24 THz": {"by_the_defects": 130, "by_their_mass_alone": 78, "by_their_bonds_alone": 120, "in_the_pure_crystal": 42}}}, "the_guest's_neighbours": [{"to": "1 C", "distance_Å": 1.76, "stretching_constant_eV_per_Å2": 26.3}, {"to": "3 C", "distance_Å": 1.81, "stretching_constant_eV_per_Å2": 17.8}], "C's_neighbours_in_the_pure_crystal": [{"to": "4 C", "distance_Å": 1.54, "stretching_constant_eV_per_Å2": 14.2}], "principal_stiffnesses_against_moving_that_atom_alone_eV_per_Å2": {"Zn": [23.2, 23.2, 40.5], "C in the pure crystal": [45.1, 45.1, 45.1]}}}, "structure": {"host": {"cell_in_Å": {"r²SCAN": {"a": 3.561}, "HSE06": {"a": 3.543}, "PBEsol": {"a": 3.555}}, "sites_in_r²SCAN": [["C", "8a", 0.125, 0.125, 0.125]], "origin_choice": 2, "starting_structure": "a measured one from the Crystallography Open Database"}, "the_guest's_place_in_r²SCAN_as_fractions_of_the_cell": [0.118, 0.132, 0.132], "nearby_atoms_in_r²SCAN_in_Å_from_the_guest_with_x_along_a_and_y_in_the_plane_of_a_and_b": [["Zn", 0.0, 0.0, 0.0], ["C", -1.02, 1.02, 1.02], ["C", 1.08, -1.08, 0.99], ["C", 1.08, 0.99, -1.08], ["C", -0.99, -1.08, -1.08], ["C", -0.01, 1.8, 1.8], ["C", -1.8, 0.01, 1.8], ["C", -1.8, 1.8, 0.01], ["C", -1.77, -1.83, -0.04], ["C", 1.83, 1.77, -0.04], ["C", 0.04, 1.77, -1.83], ["C", -1.77, -0.04, -1.83], ["C", 0.04, -1.83, 1.77], ["C", 1.83, -0.04, 1.77], ["C", 0.02, -1.84, -1.84], ["C", 1.84, -0.02, -1.84], ["C", 1.84, -1.84, -0.02]]}, "notes": {"on all the methods": ["These values are for this defect alone, spread at random, with no clusters or precipitates. The higher concentrations may be far more than the crystal can dissolve.", "Scattering by the defect's spin, or by its hopping between equivalent distortions, is left out.", "Spin–orbit coupling is left out.", "In r²SCAN, the added resistivity at 1e20 per cm³ changes by 1.6% without the finest mesh of wavevectors, by relaxation times, and by 5.3% if the second neighbours' own force constants come from the strain alone.", "The pure crystal's own force constants and scattering rates were calculated once beforehand, in 65 core-hours, which the runs below leave out."]}, "run_times": ["r²SCAN relaxation in VASP, 2 runs (64 to 216 atoms): 617 to 1,203 s each on 32 vCPUs (AMD EPYC).", "r²SCAN relaxation in VASP, 2 runs (64 atoms): 136 to 365 s each on 16 vCPUs (AMD EPYC, Intel Xeon).", "r²SCAN force constants in VASP (64 atoms): 948 s on 16 vCPUs (Intel Xeon).", "the change in the force constants, and the supercell's stability, 4 runs: 2 s each on 4 vCPUs (AMD EPYC, Intel Xeon).", "r²SCAN force constants in VASP, 3 runs (216 atoms): 1,188 to 1,822 s each on 32 vCPUs (AMD EPYC, Intel Xeon).", "the T-matrix, and the Boltzmann equation in phono3py, 3 runs: 442 to 565 s each on 16 vCPUs (AMD EPYC).", "the scattering's phase shifts, for any resonances, 3 runs: 74 to 113 s each on 16 vCPUs (AMD EPYC, Intel Xeon).", "HSE06 relaxation in VASP (64 atoms): 295 s on 16 vCPUs (Intel Xeon).", "HSE06 single point, with the orbitals' phases, in VASP (64 atoms): 120 s on 16 vCPUs (Intel Xeon).", "HSE06 force constants in VASP (64 atoms): 2,814 s on 16 vCPUs (AMD EPYC).", "PBEsol relaxation in VASP (64 atoms): 96 s on 16 vCPUs (AMD EPYC).", "PBEsol force constants in VASP (64 atoms): 699 s on 16 vCPUs (AMD EPYC)."]}